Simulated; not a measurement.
{"formula": "HgNp2Cl6", "space_group": "C2/m", "property": "Bader charges", "method": {"name": "r²SCAN+rVV10, with Bader's analysis of the density", "program": "our DFT code", "known_error": "In our tests on over 100 crystals, our DFT code's and VASP's mean charges of an element differed by 0.01 e in the median, and by about 0.3 e at most, in perchlorates, where our DFT code's match a calculation with all the electrons."}, "notes": ["A Bader charge is not an oxidation state: in a salt it's usually smaller, and in an alloy it also counts how the atoms share the space.", "Our own script averages the atoms' charges, and gives any maximum of the density on a bond between two like atoms of a non-metal or metalloid to those atoms.", "The values leave out spin–orbit coupling.", "The remaining notes are on the crystal's structure and ground state.", "A partly filled 5f shell has several states in r²SCAN, and a calculation can end in one that is up to 0.1 eV per atom above the lowest, with another gap and another ranking of the magnetic orders. An order of the 5f electrons can distort a crystal far more here than it really does: in our tests it strained a cubic one by 3.5%.", "The ground state's moments on neptunium are the spins alone, without the orbital moments that spin–orbit coupling brings. The real moments on neptunium, and their order, may be quite different, or they may vanish.", "r²SCAN puts the filled 5f levels of neptunium too high and the empty ones too low, so the real gap may be much wider than r²SCAN's, as it was by 1.5 to 2 eV in our tests of three dioxides.", "With spin–orbit coupling a gap in r²SCAN+rVV10 is usually too narrow, so it needn't be nearer the real one than the gap without.", "r²SCAN+rVV10 can choose the wrong magnetic order, or give one to a crystal that really has none."], "structure": {"cell": {"a": 8.218, "b": 11.258, "c": 6.436, "beta": 100.46}, "sites": [["Hg", "2a", 0, 0, 0], ["Np", "4h", 0, 0.3114, 0.5], ["Cl", "4i", 0.3944, 0, 0.2419], ["Cl", "8j", 0.2468, 0.3143, 0.2583]], "relaxed_in": "r²SCAN+rVV10", "starting_structure": "a calculated one from the Alexandria database"}, "values": {"mean_charges_e": {"Hg": 0.02, "Np": 2.09, "Cl": -0.7}, "mean_basin_volumes_Å3": {"Hg": 44.0, "Np": 22.3, "Cl": 32.8}}, "ground_state": {"method": "r²SCAN+rVV10", "program": "our DFT code", "energy_above_hull_meV_per_atom": 210, "magnetic_order": "antiferromagnetic"}, "notes_on_the_results": {"notes": ["The basins leave out 2% of the cell, where the density is under 0.001 electrons per bohr³.", "The remaining notes are on the crystal's structure and ground state.", "The crystal's relaxation began in space group P-31m with 9 atoms in the primitive cell, and didn't keep that symmetry."]}, "run_times": {"this_property": ["Our DFT code, r²SCAN+rVV10 single point with Bader charges (18 atoms, 96 k-points, spin-polarised): 2.5 min on 16 vCPUs (Intel Xeon)."]}}